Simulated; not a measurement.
{"formula": "Cu2AuAsSe4", "space_group": "I-42m", "property": "Mössbauer parameters", "of": {"nucleus": "197Au"}, "method": {"name": "r²SCAN", "program": "dft", "known_error": "Those of linear gold(I) were 11 to 38% too small, and those of square-planar gold(III) up to 1.9 mm/s off, most of all where the measured one is near zero."}, "notes": ["Spin–orbit coupling is left out, which can move the gradients at and beside Au. In our tests it moved some heavy elements' by next to nothing, and Bi's in Bi₂Se₃ by over half.", "The remaining notes are on the crystal's structure and ground state.", "r²SCAN puts Cu's and Ag's filled d levels too high, so such a compound's gap is typically 0.6 to 1.1 eV too narrow, and can close."], "values": {"sites": {"Au": {"isomer_shift_mm_per_s": null, "quadrupole_splitting_mm_per_s": 0.86, "Vzz_1e21_V_per_m2": 8.12, "asymmetry": 0, "Vzz_axis": "along c"}}}, "structure": {"cell": {"a": 5.747, "c": 10.959}, "sites": [["Cu", "4d", 0, 0.5, 0.25], ["Au", "2a", 0, 0, 0], ["As", "2b", 0, 0, 0.5], ["Se", "8i", 0.2389, 0.2389, 0.3653]], "relaxed_in": "r²SCAN", "starting_structure": "a calculated one from the Alexandria database"}, "ground_state": {"method": "r²SCAN", "program": "dft", "energy_above_hull_meV_per_atom": 67, "magnetic_order": "none"}, "notes_on_the_results": {"notes": ["The parameters are for atoms at rest. Velocities are for the γ ray of 77.3 keV. The splitting has the sign of eQVzz, for the ground level's tabulated quadrupole moment Q of +547 mb (Stone, IAEA, INDC(NDS)-0833, 2021).", "At Au the isomer shift comes out as −1.45 mm/s.", "By Löwdin's projections in the DFT code, Au's d orbitals hold 9.76 electrons, and dxy + dx²−y² − (dxz + dyz)/2 − dz² is +0.03, with z along the axis of Vzz. These counts move charge from anions to cations, so they compare only between sites with like neighbours, and to about 0.03 electron. A positive imbalance makes Vzz more positive, but uneven p orbitals, which aren't counted, often outweigh it.", "The isomer shift is against a source in Pt, from the density at the nucleus by a straight line that is fitted to the measured shifts of 12 sites. It misses those by nearly a fifth of their range, so the shift isn't given as a value."]}, "run_times": {"this_property": ["r²SCAN single point with electric field gradients (8 atoms, 2,304 k-points): 91 s on 4 vCPUs (Intel Xeon).", "r²SCAN single point with electric field gradients on a coarser k-mesh as a check (8 atoms, 1,024 k-points): 88 s on 4 vCPUs (Intel Xeon).", "r²SCAN single point (8 atoms, 600 k-points): 47 s on 4 vCPUs (AMD EPYC).", "Together these used 15 vCPU-minutes."]}}